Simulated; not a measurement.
{"formula": "TiAl3", "space_group": "Pm-3m", "property": "surface energy and work function", "of": {"face": "(1 1 0)", "terminations": ["TiAl, with 2 Al at 1.40 Å beneath it as cut", "2 Al, with TiAl at 1.40 Å beneath it as cut"]}, "method": {"name": "r²SCAN on a slab", "program": "dft", "known_error": "In our r²SCAN tests, work functions were 0.2 eV too low on average and up to 0.7 (37 faces of 16 crystals), and five elements' mean surface energies within 21% of measurement; compounds' are untested."}, "notes": ["The surface stress is rough: in our test on one face of a metal, it went from 0.8 to 1.9 N/m with the mesh and the thickness.", "The cut breaks 27.1 Al–Al (2.80 Å) and 27.1 Ti–Al (2.80 Å) bonds per nm², for the two new faces together.", "The slab's two sides differ, so its energy and stress are their means, and any pair of numbers is in the order of the terminations.", "The slab is bare and stoichiometric. A learned potential (PET-OMat) chose its cut and starting positions, from which r²SCAN relaxed it, with its middle held. A reconstruction may have been missed, and no other thickness was tried."], "caution": "The crystal's structure or ground state is in some doubt; see the notes after the results.", "structure": {"cell": {"a": 3.956}, "sites": [["Ti", "1a", 0, 0, 0], ["Al", "3c", 0, 0.5, 0.5]], "relaxed_in": "r²SCAN", "starting_structure": "a calculated one from the Materials Cloud three-dimensional crystals database, as copied in the data set Massive Atomic Diversity", "slab": {"atoms": 24, "thickness_A": 16.8, "surface_cell": {"a": 3.96, "b": 5.59, "gamma": 90.0}}}, "values": {"mean_surface_energy_J_per_m2": 1.61, "work_function_eV": [4.14, 4.11], "mean_tensile_surface_stress_averaged_over_directions_N_per_m": 2.1, "outer_atoms_move_out_from_slab_middle_A": [{"Ti": -0.18, "Al": 0.1}, {"Al": 0.02}]}, "ground_state": {"method": "r²SCAN", "program": "dft", "energy_above_hull_meV_per_atom": 33, "magnetic_order": "none"}, "notes_on_the_results": {"notes": ["Another cut of this face gives 1.44 J/m².", "Another cut of this face gives 1.54 J/m².", "The remaining notes are on the crystal's structure and ground state.", "The crystal lies 33 meV per atom above another structure of this formula, in space group I4/mmm."]}, "run_times": {"this_property": ["The learned potential PET-OMat, first guess at the structure, which DFT may not use (4 atoms): 7 s on 4 vCPUs (AMD EPYC).", "The learned potential PET-OMat, screening and relaxations of candidate slabs, 3 runs (at most 112 atoms): from 24 s (1 face) to 99 s (8 faces) on 16 vCPUs (AMD EPYC), summing to 2.6 min.", "r²SCAN relaxation in a fixed cell, 5 runs (cell with vacuum): from 11 s (28 atoms, 49 k-points, 5 steps) to 31 s (48 atoms, 35 k-points, 6 steps) on 16 vCPUs (AMD EPYC), summing to 88 s.", "r²SCAN single point, 4 runs (cell with vacuum): from 9 s (28 atoms, 100 k-points) to 34 s (48 atoms, 70 k-points) on 16 vCPUs (AMD EPYC), summing to 97 s.", "r²SCAN single point, 5 runs: from 8 s (4 atoms, 3,332 k-points) to 21 s (4 atoms, 2,900 k-points) on 4 vCPUs (AMD EPYC), summing to 72 s.", "Together these used 96 vCPU-minutes.", "These runs were for 5 cuts of its faces together."]}}